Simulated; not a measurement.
{"material": "amorphous LaScO₃ on Si", "family": "amorphous insulators on silicon, germanium and other cubic channels", "design": {"channel": "Si", "host": "La", "guest": "Sc", "share": 0.5, "nitrogen": 0}, "what": "one cell of amorphous LaScO₃", "formula": "La20Sc20O60", "method": "Quenched from the melt with the learned potential PET-MAD, which also gave the vibrations, and relaxed with its cell in r²SCAN (our DFT code). The gap with vibrations is from one snapshot, so its difference from the gap at rest is noisy. A gap is at Γ. It passes over one filled level for every 20 anions, and up to as many empty ones that are spread over fewer than ten atoms. The optical permittivity is from r²SCAN in VASP.", "check_against_measurements": {"summary": "This method failed its check, against internal photoemission from one group on 12 channels and photoemission from seven groups on silicon. Between channels, a change in the insulator's conduction edge over the channel's valence edge was 0.68 eV off (root mean square), where 0.5 was allowed and predicting no change gives 0.70. A change of insulator was 0.69 eV off for electrons, against 0.64, and 0.87 for holes, against 0.92. Without silica, both were about twice as far off as predicting no change. Against internal photoemission, the conduction edges of insulators other than silica lay 0.5 eV too low on silicon, on average, and 0.5 eV too high on germanium. Barriers for holes were 0.7 eV too high on average, and Al₂O₃'s and HfO₂'s on silicon 0.9 to 2.3 eV too high. Nine of the alloy channels weren't compared, SiGe among them. The channel's gap, which the barrier for electrons subtracts, is unchecked, as are the density, the permittivity and the bonds.", "properties": {}}, "caveats": ["By our own rule, a cell is partly crystallised if its cations' strongest Bragg peak is over half a perfect crystal's. Glassy ones have 0.15 to 0.4 of it, and some lie between.", "The hybrid's gaps of these glasses can miss those of real films by about 2 eV either way. Silica's is 9.9 eV against a measured 8.9 (Afanas'ev and Stesmans, 2000)."], "quench_ps": 14.1, "partly_crystallised": false, "density_g_cm3": 5.031, "optical_permittivity_zz": 4.118, "gap_ev": {"r2scan": 3.814, "hse06": 4.822, "dielectric_dependent_pbe0": 5.505, "dielectric_dependent_pbe0_with_vibrations": 5.337}, "cations": {"La": {"anions_around": 6.55, "median_bond_angstrom": 2.476}, "Sc": {"anions_around": 5.55, "median_bond_angstrom": 2.087}}, "largest_force_left_ev_angstrom": 0.039, "structure_from_learned_potential": {"lattice_angstrom": [[11.551, 0.0, 0.0], [0.0, 11.551, 0.0], [0.0, 0.0, 11.551]], "sites_fractional": [["La", 0.4348, 0.4986, 0.9006], ["O", 0.7121, 0.7909, 0.6563], ["O", 0.6514, 0.9533, 0.5043], ["Sc", 0.5257, 0.1946, 0.275], ["La", 0.6702, 0.4699, 0.1453], ["Sc", 0.9415, 0.3243, 0.0484], ["Sc", 0.2432, 0.3134, 0.113], ["La", 0.2794, 0.6446, 0.5892], ["O", 0.1203, 0.3178, 0.6721], ["O", 0.6658, 0.2656, 0.1859], ["O", 0.1477, 0.8689, 0.9606], ["La", 0.8484, 0.8757, 0.5212], ["O", 0.7547, 0.7404, 0.8788], ["Sc", 0.4353, 0.1212, 0.5413], ["O", 0.7209, 0.4624, 0.3684], ["Sc", 0.2956, 0.3304, 0.6212], ["La", 0.4918, 0.1206, 0.8241], ["O", 0.2403, 0.0367, 0.5075], ["La", 0.5942, 0.9226, 0.3061], ["Sc", 0.0556, 0.8631, 0.7964], ["O", 0.7994, 0.7125, 0.3985], ["O", 0.1915, 0.6901, 0.1631], ["Sc", 0.1279, 0.702, 0.9955], ["O", 0.4568, 0.5232, 0.3627], ["Sc", 0.9633, 0.6277, 0.6858], ["La", 0.3927, 0.6629, 0.2052], ["O", 0.96, 0.8002, 0.6625], ["O", 0.2083, 0.9469, 0.2896], ["Sc", 0.8779, 0.5507, 0.3817], ["La", 0.3531, 0.8201, 0.8599], ["La", 0.3405, 0.9915, 0.1234], ["O", 0.9836, 0.6403, 0.076], ["Sc", 0.7779, 0.9011, 0.8054], ["O", 0.5318, 0.0647, 0.1575], ["La", 0.8539, 0.7626, 0.2026], ["La", 0.7066, 0.1074, 0.0525], ["O", 0.6558, 0.1982, 0.4072], ["La", 0.9652, 0.1703, 0.703], ["O", 0.0907, 0.4083, 0.047], ["O", 0.0933, 0.0289, 0.7429], ["La", 0.6169, 0.7826, 0.0241], ["O", 0.3047, 0.3494, 0.9565], ["O", 0.2258, 0.4509, 0.2312], ["O", 0.1185, 0.5583, 0.6668], ["O", 0.0113, 0.6493, 0.3145], ["Sc", 0.3282, 0.9009, 0.4129], ["Sc", 0.0708, 0.5299, 0.1913], ["O", 0.4312, 0.9726, 0.67], ["O", 0.0181, 0.6781, 0.8549], ["O", 0.9399, 0.2589, 0.8837], ["O", 0.4111, 0.8586, 0.2682], ["O", 0.4172, 0.8047, 0.0465], ["Sc", 0.8628, 0.6119, 0.945], ["O", 0.6243, 0.5087, 0.8598], ["O", 0.5029, 0.5543, 0.0812], ["Sc", 0.6689, 0.6393, 0.7488], ["La", 0.6064, 0.6435, 0.4315], ["O", 0.8394, 0.5471, 0.774], ["O", 0.7524, 0.6422, 0.0829], ["O", 0.6421, 0.9669, 0.8915], ["O", 0.899, 0.1749, 0.1381], ["O", 0.632, 0.2343, 0.9143], ["O", 0.8218, 0.4349, 0.9993], ["O", 0.5744, 0.1747, 0.635], ["O", 0.2182, 0.831, 0.7066], ["O", 0.2355, 0.4493, 0.4924], ["Sc", 0.2486, 0.0106, 0.676], ["O", 0.4142, 0.2916, 0.4872], ["La", 0.6135, 0.3639, 0.5291], ["La", 0.7528, 0.3623, 0.8163], ["O", 0.9204, 0.9436, 0.8974], ["La", 0.0268, 0.0183, 0.0545], ["O", 0.8153, 0.0228, 0.6774], ["La", 0.1531, 0.444, 0.8444], ["O", 0.5063, 0.7266, 0.7617], ["O", 0.6278, 0.5413, 0.6074], ["O", 0.3382, 0.4587, 0.7196], ["Sc", 0.3388, 0.4015, 0.3552], ["O", 0.6003, 0.7253, 0.2462], ["O", 0.3569, 0.0139, 0.9199], ["Sc", 0.1263, 0.7855, 0.2886], ["O", 0.448, 0.0566, 0.3826], ["O", 0.9995, 0.9002, 0.2188], ["O", 0.2592, 0.6192, 0.9122], ["O", 0.7922, 0.2705, 0.6143], ["Sc", 0.7206, 0.1132, 0.5572], ["O", 0.9333, 0.5203, 0.5356], ["O", 0.1691, 0.1506, 0.1351], ["La", 0.8384, 0.2582, 0.3273], ["O", 0.3323, 0.174, 0.6863], ["O", 0.3842, 0.2809, 0.2289], ["La", 0.0934, 0.0944, 0.3664], ["O", 0.0349, 0.2784, 0.4278], ["O", 0.228, 0.7531, 0.4273], ["O", 0.7304, 0.9159, 0.1424], ["Sc", 0.5481, 0.8532, 0.6259], ["O", 0.4584, 0.7807, 0.5005], ["O", 0.8942, 0.0697, 0.4406], ["Sc", 0.0705, 0.4135, 0.5341], ["O", 0.9261, 0.4341, 0.241]]}, "structure_after_r2scan": {"lattice_angstrom": [[11.766, -0.062, 0.108], [-0.062, 11.179, -0.06], [0.108, -0.06, 11.638]], "sites_fractional": [["La", 0.4499, 0.4821, 0.8791], ["O", 0.7134, 0.7894, 0.6652], ["O", 0.6501, 0.9433, 0.5005], ["Sc", 0.5223, 0.197, 0.2845], ["La", 0.6636, 0.476, 0.1506], ["Sc", 0.939, 0.3301, 0.0751], ["Sc", 0.2433, 0.3198, 0.108], ["La", 0.2759, 0.6533, 0.5889], ["O", 0.1195, 0.3172, 0.6664], ["O", 0.6672, 0.2676, 0.2016], ["O", 0.1482, 0.8704, 0.9497], ["La", 0.8503, 0.8702, 0.5087], ["O", 0.7614, 0.7288, 0.8775], ["Sc", 0.4415, 0.1259, 0.546], ["O", 0.7176, 0.4651, 0.3773], ["Sc", 0.2928, 0.3317, 0.6201], ["La", 0.5029, 0.1147, 0.8352], ["O", 0.2825, 0.037, 0.5391], ["La", 0.5833, 0.9138, 0.3005], ["Sc", 0.0599, 0.8502, 0.7868], ["O", 0.786, 0.7187, 0.3743], ["O", 0.1811, 0.7068, 0.1673], ["Sc", 0.1273, 0.7069, 0.9979], ["O", 0.4565, 0.5163, 0.3229], ["Sc", 0.9558, 0.6188, 0.6854], ["La", 0.3824, 0.6581, 0.1775], ["O", 0.9584, 0.7951, 0.6578], ["O", 0.2029, 0.965, 0.2953], ["Sc", 0.8722, 0.5582, 0.3786], ["La", 0.3573, 0.8112, 0.8611], ["La", 0.3355, 0.9983, 0.1316], ["O", 0.9841, 0.6437, 0.0771], ["Sc", 0.7866, 0.8985, 0.8031], ["O", 0.5318, 0.0649, 0.1627], ["La", 0.8691, 0.7818, 0.1925], ["La", 0.7174, 0.1064, 0.0657], ["O", 0.6404, 0.2016, 0.4255], ["La", 0.978, 0.1586, 0.622], ["O", 0.0904, 0.4104, 0.0528], ["O", 0.0996, 0.0373, 0.7463], ["La", 0.6176, 0.7756, 0.0153], ["O", 0.3012, 0.3508, 0.9512], ["O", 0.2295, 0.4603, 0.2281], ["O", 0.1106, 0.5577, 0.6597], ["O", 0.0111, 0.6494, 0.3193], ["Sc", 0.3245, 0.912, 0.4178], ["Sc", 0.0737, 0.5382, 0.1943], ["O", 0.4502, 0.954, 0.6989], ["O", 0.0238, 0.6647, 0.8533], ["O", 0.9446, 0.2375, 0.9191], ["O", 0.3953, 0.853, 0.2681], ["O", 0.4187, 0.8253, 0.0431], ["Sc", 0.8659, 0.6061, 0.9492], ["O", 0.6164, 0.4413, 0.7714], ["O", 0.5171, 0.555, 0.0494], ["Sc", 0.6721, 0.626, 0.7457], ["La", 0.5912, 0.6392, 0.4078], ["O", 0.8367, 0.5308, 0.7796], ["O", 0.7594, 0.6457, 0.0887], ["O", 0.6558, 0.9671, 0.8994], ["O", 0.9062, 0.1771, 0.1712], ["O", 0.6364, 0.2327, 0.9334], ["O", 0.8175, 0.4309, 0.0059], ["O", 0.5787, 0.1705, 0.6519], ["O", 0.2226, 0.8265, 0.7126], ["O", 0.2361, 0.4509, 0.4864], ["Sc", 0.2679, 0.0194, 0.708], ["O", 0.4185, 0.2993, 0.491], ["La", 0.614, 0.3758, 0.5676], ["La", 0.7763, 0.3289, 0.8245], ["O", 0.9312, 0.9347, 0.8896], ["La", 0.0704, 0.0774, 0.9469], ["O", 0.8198, 0.0223, 0.6744], ["La", 0.1548, 0.4532, 0.8456], ["O", 0.5219, 0.6895, 0.816], ["O", 0.6032, 0.582, 0.5913], ["O", 0.328, 0.4707, 0.7163], ["Sc", 0.3376, 0.3983, 0.3498], ["O", 0.5779, 0.7166, 0.2234], ["O", 0.3265, 0.0258, 0.8959], ["Sc", 0.1217, 0.7943, 0.3106], ["O", 0.4506, 0.0558, 0.3846], ["O", 0.9809, 0.9012, 0.3188], ["O", 0.2627, 0.6188, 0.927], ["O", 0.7981, 0.2725, 0.6126], ["Sc", 0.7157, 0.1087, 0.5626], ["O", 0.9283, 0.5228, 0.5307], ["O", 0.1671, 0.1532, 0.1197], ["La", 0.8171, 0.2689, 0.3477], ["O", 0.3512, 0.1875, 0.6993], ["O", 0.3747, 0.2682, 0.2278], ["La", 0.0542, 0.099, 0.3014], ["O", 0.0305, 0.2657, 0.4442], ["O", 0.2165, 0.7661, 0.4423], ["O", 0.7289, 0.9152, 0.149], ["Sc", 0.5573, 0.8463, 0.6175], ["O", 0.4494, 0.7826, 0.5014], ["O", 0.8706, 0.0819, 0.454], ["Sc", 0.0735, 0.422, 0.5313], ["O", 0.9252, 0.4356, 0.2426]]}, "run_times": ["r²SCAN and HSE06 on the channel's crystal in our DFT code (8 atoms): 26 s on 16 vCPUs (Intel Xeon).", "melt, quench and vibrations of the glass with PET-MAD, 6 runs (100 atoms): 2,043 to 2,118 s each on 4 vCPUs (AMD EPYC).", "r²SCAN relaxation of the glass in our DFT code, 6 runs (100 atoms): 109 to 695 s each on 16 vCPUs (AMD EPYC, Intel Xeon).", "levels of the glass in our DFT code, once with HSE06 and twice with dielectric-dependent PBE0, 6 runs (100 atoms): 292 to 590 s each on 16 vCPUs (AMD EPYC, Intel Xeon).", "melt and quench of the insulator on the channel with PET-MAD, 10 runs (214 atoms): 455 to 1,209 s each on 16 vCPUs (AMD EPYC, Intel Xeon).", "r²SCAN relaxation of the stack in our DFT code, 10 runs (214 atoms): 122 to 352 s each on 16 vCPUs (AMD EPYC, Intel Xeon)."]}